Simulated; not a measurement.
{"conductor": "NbAs (TaAs type)", "space_group": "I4_1md (109)", "shape": "a free-standing wire along [100]", "atoms_in_the_bare_cut's_repeat": "Nb8As8", "nominal_diameter_nm_at_r²SCAN's_lattice": 1.02, "series": ["The wires of NbAs (TaAs type) along [100]"], "about": "The ballistic conductance counts the channels that are open along the current, with the atoms at rest. It's the most that this perfect periodic structure could pass, with ideal contacts, and isn't a resistivity: a real line conducts far less once it's longer than a mean free path, and roughness can scatter its surface's states most.", "method": "Plane-wave PAW DFT in VASP, in r²SCAN, PBEsol and RPBE, at 450 eV, with the datasets As and Nb_pv, about 11 Å of vacuum and no dipole correction. The structure is r²SCAN's, and in PBEsol and RPBE it's scaled evenly to that method's own bulk volume, without being relaxed again. The self-consistent run, which gives the work function, has a Gaussian smearing of 0.06 eV, and k-points that span 60 Å or more. In its fixed potential we took the bands and their slopes at 69 k-points in r²SCAN, on a mesh that is 3 times as fine near the Fermi level. Our own script then continued each level linearly across its cell of that mesh, found the chemical potential at 300 K, and averaged the number of open channels over the electrons' energies. The bulk's values are calculated likewise, along the same direction, with our tests' finer mesh and shorter step, which may still leave them a few per cent too high. The nominal diameter and cross-section are those of a cylinder that holds the conductor's atoms at the bulk's mean volume for an atom. The excess energy is at 0 K, over as much of the bulk crystal as its atoms make. 1 fΩ m² is 10⁻¹⁵ Ω m², and one quantum is 77.5 µS.", "structure_found_by": "Of the round cuts of about this diameter through the crystal, we took the one that breaks the fewest bonds for its girth and keeps near the formula, by a count of bonds and not by DFT. It keeps r²SCAN's bulk lattice along its axis, in the shortest repeat. PBEsol relaxed all its atoms, both as cut and from a shaken start with no symmetry. The shaken one ended no lower, to within 6 meV, so r²SCAN then relaxed the other. Longer repeats and other packings weren't searched, so it needn't be the lowest form, and a real wire might reconstruct or break up. r²SCAN's relaxation has 0.1 eV of smearing, and k-points that span 40 Å or more. With those it also tried a start with parallel moments and one with mixed signs. The cell is 0.167 eV lower with moments, so it was relaxed again with them, and the other methods start from those. Each method's final run also started from larger moments, whose state is taken, with no further relaxation, if it's over 3 meV lower. r²SCAN was also searched again with its final run's settings, from parallel and mixed moments, and the lowest settled state is taken if it's over 3 meV lower, in that method alone and with no further relaxation. Another magnetic order may be lower still.", "tests": "Our sums gave free electrons' exact conductance within 1% in one, two and three dimensions, but they can miscount at a node or a small gap, usually upwards, unless the mesh there is very fine. Several metals' bulk conductances are within about 1% of those that a second code, our DFT code, gave by another method, and CoSi's and CuAl2's within 3%. A finer mesh moved most tested bulks' by at most about 1%. In six wires, of Cu, Ru, Mo, NiAl, CoSi and NbAs, a cutoff of 600 eV, 5 Å more vacuum or denser k-points in the self-consistent run moved r²SCAN's conductance by at most 1.3%, its excess energy by 0.2% and its work function by 0.09 eV (2%). Two other settings matter more. ", "lab_check": "The conductance hasn't been checked against measurements. The work functions missed our check, on 24 clean faces of ten elements, in films of 1.5 nm or more, against Derry, Kern and Worth's recommended values (as arXiv:1902.07811 quotes them). On average r²SCAN's were 0.28 eV (5.9%) off, PBEsol's 0.20 eV (4.2%) and RPBE's 0.41 eV (8.7%), mostly too low, where our mark was 5%. Their changes between faces were 38 to 43% off, against a mark of 35%, though about 89% had the right sign.", "doubts": ["Some of these results are doubtful; see the notes after them."], "results": {"r²SCAN": {"ballistic_conductance_along": {"[100]": {"in_quanta_of_2e2_over_h": 3.0, "per_area_of_the_cross_section_per_fOhm_m2": 0.284, "the_bulk's_per_fOhm_m2": 0.0468, "over_the_bulk's": 6.07, "quanta_with_the_chemical_potential_shifted_by_eV": {"-0.2": 3.15, "-0.1": 2.36, "+0.1": 3.6, "+0.2": 3.79}, "percent_in_the_up_spin": 59, "conductivity_over_the_bulk's_if_all_states_had_one_lifetime": 3.3}}, "density_of_states_at_the_chemical_potential_per_eV_and_atom_of_the_conductor": 0.388, "the_bulk's_density_of_states": 0.0445, "work_function_eV": 4.22, "excess_energy_eV_per_atom": 0.824, "excess_energy_per_nominal_surface_J_m2": 1.9, "moments_in_the_atoms'_spheres_muB": {"least": -0.13, "most": 1.06, "sum": 1.88}}, "PBEsol": {"lengths_scaled_by": 0.9915, "ballistic_conductance_along": {"[100]": {"in_quanta_of_2e2_over_h": 2.1, "per_area_of_the_cross_section_per_fOhm_m2": 0.202, "the_bulk's_per_fOhm_m2": 0.0501, "over_the_bulk's": 4.04, "quanta_with_the_chemical_potential_shifted_by_eV": {"-0.2": 4.25, "-0.1": 3.22, "+0.1": 2.45, "+0.2": 3.17}, "percent_in_the_up_spin": 43, "conductivity_over_the_bulk's_if_all_states_had_one_lifetime": 1.33}}, "density_of_states_at_the_chemical_potential_per_eV_and_atom_of_the_conductor": 0.6, "the_bulk's_density_of_states": 0.0483, "work_function_eV": 4.26, "excess_energy_eV_per_atom": 0.901, "excess_energy_per_nominal_surface_J_m2": 2.11, "moments_in_the_atoms'_spheres_muB": {"least": -0.03, "most": 0.82, "sum": 1.53}}, "RPBE": {"lengths_scaled_by": 1.0074, "ballistic_conductance_along": {"[100]": {"in_quanta_of_2e2_over_h": 2.54, "per_area_of_the_cross_section_per_fOhm_m2": 0.238, "the_bulk's_per_fOhm_m2": 0.0495, "over_the_bulk's": 4.8, "quanta_with_the_chemical_potential_shifted_by_eV": {"-0.2": 4.25, "-0.1": 2.47, "+0.1": 2.9, "+0.2": 3.89}, "percent_in_the_up_spin": 52, "conductivity_over_the_bulk's_if_all_states_had_one_lifetime": 2.03}}, "density_of_states_at_the_chemical_potential_per_eV_and_atom_of_the_conductor": 0.503, "the_bulk's_density_of_states": 0.0529, "work_function_eV": 4.07, "excess_energy_eV_per_atom": 0.705, "excess_energy_per_nominal_surface_J_m2": 1.6, "moments_in_the_atoms'_spheres_muB": {"least": -0.06, "most": 0.97, "sum": 1.79}}, "PBEsol+SOC": {"no_result": "It's magnetic in PBEsol, and we added spin–orbit coupling only where there are no moments."}}, "agreement_on_the_conductance_per_area": {"[100]": {"range_across_methods_as_percent_of_their_mean": 34, "it_is": "above the bulk's in every method"}}, "inside_the_wire": {"about": "In r²SCAN. The shares of the conductance along [100] weigh each state by its projections on the atoms' spheres, which favour d orbitals.", "a_bond_joins_atoms_of_the_ideal_cut_within_A": 3.16, "percent_of_the_bulk's_bonds_lost": 23, "mean_change_in_a_bond's_length_percent": -0.4, "widest_distance_across_between_nuclei_A": 9.8, "percent_of_atoms_that_lost_a_bond": 62, "percent_of_the_conductance_on_those": 70}, "structure_in_r²SCAN": {"repeat_A": [[3.4692, 0.0, 0.0]], "currents'_directions": {"[100]": [1.0, 0.0, 0.0]}, "atoms_A": [["Nb", 0.0, 5.458, 8.308], ["As", 1.735, 3.782, 9.352], ["As", 1.735, 7.076, 9.359], ["As", 1.735, 5.577, 6.236], ["Nb", 1.735, 5.476, 11.43], ["Nb", 0.0, 1.924, 8.596], ["Nb", 0.0, 8.812, 8.508], ["Nb", 0.0, 3.674, 5.77], ["As", 0.0, 3.775, 12.508], ["Nb", 0.0, 7.585, 6.211], ["As", 0.0, 7.28, 12.388], ["As", 1.735, 1.954, 6.542], ["Nb", 1.735, 2.284, 11.322], ["As", 1.735, 9.534, 6.556], ["Nb", 1.735, 8.722, 11.173], ["As", 1.735, 0.29, 9.848]], "their_moments_muB": [-0.09, 0.0, -0.01, -0.02, 0.14, 0.07, -0.14, 1.06, -0.01, 0.08, -0.05, -0.06, 0.08, -0.01, 0.8, 0.0]}, "notes_on_the_results": {"doubts": ["An atom moved by 0.7 Å from the ideal cut, so this has partly rebuilt itself, and may no longer have the named faces or the crystal's packing.", "It has moments in r²SCAN, unlike the bulk in these runs. r²SCAN tends to overestimate a metal's moments, so they may be too large or spurious.", "In PBEsol the conductance changes by over half within 0.1 eV of the chemical potential, so a small error in the levels would move it much."]}, "run_times": ["r²SCAN relaxation of a bulk crystal, in VASP, 2 runs (4 atoms): 49 to 277 s each on 16 vCPUs (AMD EPYC).", "r²SCAN bands of a bulk crystal, in VASP (4 atoms): 8,225 s on 32 vCPUs (AMD EPYC).", "PBEsol relaxation of a bulk crystal, in VASP, 2 runs (4 atoms): 22 to 97 s each on 16 vCPUs (AMD EPYC, Intel Xeon).", "PBEsol bands of a bulk crystal, in VASP (4 atoms): 2,937 s on 32 vCPUs (AMD EPYC).", "RPBE relaxation of a bulk crystal, in VASP, 2 runs (4 atoms): 27 to 112 s each on 16 vCPUs (AMD EPYC, Intel Xeon).", "RPBE bands of a bulk crystal, in VASP (4 atoms): 5,113 s on 32 vCPUs (AMD EPYC).", "PBEsol bands with spin–orbit coupling of a bulk crystal, in VASP (4 atoms): 16,429 s on 32 vCPUs (AMD EPYC).", "PBEsol relaxation of a wire, in VASP, 2 runs (16 atoms): 658 to 793 s each on 32 vCPUs (AMD EPYC, Intel Xeon).", "r²SCAN relaxation of a wire, in VASP, 2 runs (16 atoms): 312 to 455 s each on 32 vCPUs (AMD EPYC).", "r²SCAN single point of a wire, in VASP, 5 runs (16 atoms): 431 to 1,433 s each on 32 vCPUs (AMD EPYC, Intel Xeon).", "r²SCAN relaxation of a wire, in VASP, which ended unfinished (16 atoms): 744 s on 32 vCPUs (Intel Xeon).", "r²SCAN bands of a wire, in VASP (16 atoms): 2,884 s on 32 vCPUs (AMD EPYC).", "r²SCAN single point of a bulk crystal, in VASP (4 atoms): 152 s on 16 vCPUs (AMD EPYC).", "PBEsol bands of a wire, in VASP (16 atoms): 1,012 s on 32 vCPUs (AMD EPYC).", "PBEsol single point of a wire, in VASP (16 atoms): 218 s on 32 vCPUs (AMD EPYC).", "PBEsol single point of a bulk crystal, in VASP (4 atoms): 66 s on 16 vCPUs (Intel Xeon).", "RPBE bands of a wire, in VASP (16 atoms): 1,465 s on 32 vCPUs (AMD EPYC).", "RPBE single point of a wire, in VASP (16 atoms): 227 s on 32 vCPUs (AMD EPYC).", "RPBE single point of a bulk crystal, in VASP (4 atoms): 87 s on 16 vCPUs (AMD EPYC)."]}